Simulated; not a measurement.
{"formula": "NiRu4P3", "space_group": "P6_3mc", "property": "plasma frequency and Fermi velocity", "method": {"name": "r²SCAN", "program": "The DFT code and BoltzTraP2 26.3.1", "known_error": "In our tests on 28 metals, its plasma frequencies missed the measured ones by 13% in the median and were mostly too high, most of all in the magnets Fe and FeSn, at 1.7 and 2.6 times the measured."}, "notes": ["BoltzTraP2 interpolated the bands from 244 irreducible k-points. The sums over the Fermi surface are at 300 K, without spin–orbit coupling. The plasma frequency is Drude's, unscreened. All electrons are taken to have one mean free path λ, which isn't calculated. Correlations that make electrons heavier are left out."], "structure": {"cell": {"a": 3.795, "c": 17.101}, "sites": [["Ni", "2b", "1/3", "2/3", 0], ["Ru", "2a", 0, 0, 0.0892], ["Ru", "2a", 0, 0, 0.3101], ["Ru", "2b", "1/3", "2/3", 0.4146], ["Ru", "2b", "1/3", "2/3", 0.6993], ["P", "2a", 0, 0, 0.4521], ["P", "2b", "1/3", "2/3", 0.1314], ["P", "2b", "1/3", "2/3", 0.2773]], "relaxed_in": "r²SCAN", "starting_structure": "a calculated one from the Open Quantum Materials Database"}, "values": {"plasma_frequency_eV": 4.4, "rms_fermi_velocity_1e5_m_per_s": 4.97, "resistivity_times_mean_free_path_1e-16_ohm_m2": 13.2, "lowest_plasma_frequency_eV": 3.28, "highest_plasma_frequency_eV": 4.87, "resistivity_times_mean_free_path_along_best_axis_1e-16_ohm_m2": 10.9, "resistivity_times_mean_free_path_along_worst_axis_1e-16_ohm_m2": 22.8}, "ground_state": {"method": "r²SCAN", "program": "dft", "energy_above_hull_meV_per_atom": 12, "magnetic_order": "none"}, "notes_on_the_results": {"notes": ["The plasma frequency is 4.87 eV in the ab plane and 3.28 along c, with a root mean square of 4.40. On their own k-mesh, these sums have 0.40 states per eV and atom at the Fermi level.", "The resistivity times λ is 10.9 × 10⁻¹⁶ Ω m² in the ab plane and 22.8 along c, with a harmonic mean of 13.2."]}, "run_times": {"this_property": ["r²SCAN single point with band energies, 5 runs (16 atoms, 363 k-points): from 10 s (bands at 38 k-points) to 46 s (bands at 320 k-points) on 16 vCPUs (AMD EPYC), summing to 2.4 min.", "BoltzTraP2, band interpolation and Boltzmann transport, 3 runs (16 atoms, 10 bands): from 5 s (99 irreducible k-points) to 6 s (244 irreducible k-points) on 4 vCPUs (AMD EPYC), summing to 17 s.", "Together these used 39 vCPU-minutes."]}}